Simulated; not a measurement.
{"formula": "YNi4", "space_group": "C2/m", "property": "relaxed structure and formation energy", "method": {"name": "r²SCAN", "program": "dft", "known_error": "On magnetic metals in our tests, it missed measured formation enthalpies by 0.08 eV per atom and volumes by 2% on average. Its competing phases and elements may have used any of our builds. Put on one zero, their energies agreed within 0.13 meV per atom in nine of ten, but about one magnetic run in fifty ended in another state."}, "notes": ["A learned potential took the relaxation's first steps, and DFT finished it. No distortion of lower symmetry was looked for, except any that an order of spins or orbitals brings, so the crystal may be unstable against one.", "The hull is built from a list of measured and predicted phases of these elements, in the same method. Most of those were relaxed by a learned potential and then loosely by DFT, which in a few left the potential's cell as it was.", "In our tests the cohesive energies of 22 transition metals missed by 0.4 eV per atom on average, and a compound carries its elements' errors in proportion.", "The states at the Fermi level are averaged over about 0.1 eV.", "A label such as Y1 counts that element's sites, in the structure's order.", "The formation energy is relative to hcp Y (ferromagnetic in r²SCAN, unlike the real metal; the moments lower that metal by about 40 meV per Y atom) and ferromagnetic fcc Ni.", "Our list of phases has no other structure of this formula, so none was compared."], "caution": "Some of these results are doubtful; see the notes after them.", "values": {"formation_energy_eV_per_atom": -0.3, "energy_above_hull_meV_per_atom": 19, "cohesive_energy_eV_per_atom": 4.85, "band_gap_eV": 0.0, "states_at_fermi_level_per_eV_per_atom": 0.79, "unenhanced_sommerfeld_coefficient_mJ_per_K2_per_mol_of_atoms": 1.86, "density_g_per_cm3": 7.95, "volume_Å3_per_atom": 13.52, "magnetic_order": "ferromagnetic", "kind_of_order_is_decided_in_this_method": false, "net_moment_μB_per_formula_unit": 1.13, "dimensions_of_bonding": 3, "is_polar": false, "nearest_neighbours_Å": {"Ni–Ni": 2.4, "Y–Ni": 2.75}, "neighbours": {"Y1": "18 Ni at 2.78 to 3.13 Å and 2 Y at 3.56 Å", "Y2": "14 Ni at 2.75 to 2.94 Å and 2 Y at 3.34 and 3.56 Å", "Ni1": "9 Ni (6 at 2.40 to 2.43 and 3 at 2.79 to 2.80 Å) and 3 Y (2 at 2.78 and 1 at 2.83 Å)", "Ni2": "8 Ni at 2.42 to 2.53 Å and 4 Y at 2.85 to 3.13 Å [icosahedron]", "Ni3": "8 Ni (7 at 2.42 to 2.69 and 1 at 3.03 Å) and 4 Y at 2.75 to 2.94 Å", "Ni4": "8 Ni at 2.40 to 2.47 Å and 4 Y at 2.89 to 3.12 Å [icosahedron]"}, "lowest_mixture_of_other_formulas": [{"formula": "Y5Ni19", "space_group": "R-3m", "share_of_atoms": 0.8, "formation_energy_eV_per_atom": -0.325, "structure_is_by_analogy": true}, {"formula": "YNi5", "space_group": "P6/mmm", "share_of_atoms": 0.2, "formation_energy_eV_per_atom": -0.292, "structure_is_from": "the Materials Project"}], "energy_above_that_mixture_meV_per_atom": 19}, "structure": {"cell": {"a": 4.813, "b": 8.447, "c": 10.114, "beta": 99.44}, "sites": [["Y", "2a", 0, 0, 0], ["Y", "4i", 0.13, 0, 0.3567], ["Ni", "4g", 0, 0.3347, 0], ["Ni", "4i", 0.4301, 0, 0.8002], ["Ni", "8j", 0.1321, 0.3206, 0.4027], ["Ni", "8j", 0.1847, 0.2502, 0.8041]], "relaxed_in": "r²SCAN", "before_relaxation": {"source": "a guess, made by putting other elements into another crystal's structure, and relaxing or resizing it with learned potentials", "space_group": "C2/m", "cell": {"a": 4.819, "b": 8.426, "c": 10.114, "beta": 99.44}, "sites": [["Y", "2a", 0, 0, 0], ["Y", "4i", 0.1274, 0, 0.3568], ["Ni", "4g", 0, 0.3352, 0], ["Ni", "4i", 0.4323, 0, 0.8002], ["Ni", "8j", 0.1308, 0.3217, 0.4029], ["Ni", "8j", 0.185, 0.25, 0.8042]]}}, "notes_on_the_results": {"notes": ["The relaxed crystal is itself among the listed phases, one built by analogy with a form of ErNi₄.", "The magnetic order is undecided, since the lowest states are too close to rank with confidence. DFT often gives a metal weak moments that the real one lacks, so this one's may not be real."]}, "run_times": {"relaxation_and_ground_state": ["The learned potential PET-OMat, first guess at the structure, which DFT may not use (15 atoms): 9 s on 4 vCPUs (Intel Xeon).", "r²SCAN single point (15 atoms, 50 k-points, spin-polarised): 18 s on 4 vCPUs (AMD EPYC).", "r²SCAN single point, 25 runs: from 11 s (15 atoms, 256 k-points, spin-polarised, light settings) to 2.5 min (30 atoms, 120 k-points, spin-polarised, light settings) on 16 vCPUs, summing to 20 min.", "r²SCAN relaxation, 3 runs (spin-polarised): from 47 s to 89 s (both of those: 30 atoms, 216 k-points, 4 steps) on 16 vCPUs, summing to 3.4 min.", "r²SCAN single point, 14 runs (spin-polarised, light settings): from 43 s to 10 min (both of those: 30 atoms, 120 k-points) on 16 vCPUs, summing to 42 min.", "r²SCAN single point with band energies, 2 runs (15 atoms, 432 k-points, bands at 162 k-points, spin-polarised): 36 to 69 s each on 16 vCPUs.", "Together these used 18 vCPU-hours."]}}